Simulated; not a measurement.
{"formula": "CdAlAsSe", "space_group": "R3m", "property": "point defect", "of": {"defect": "Li on Cd's site"}, "method": {"name": "r²SCAN+rVV10 supercell at one k-point, searched from several starting structures in PBEsol, corrected for its size, and set against HSE06's band edges", "program": "VASP 6.6.1, with our DFT code for the band edges and the permittivity, and pydefect 0.10.1 for the correction", "known_error": "Twenty-four acceptors' levels were 0.26 eV from measured ones on average, and mostly too deep, and localised holes were up to 0.8 eV too deep; formation energies were 0.5 eV off for Schottky and Frenkel pairs, nearly all in halides, and a like calculation of neutral oxygen vacancies was 0.8 eV off."}, "notes": ["Charges from +1 to −1 were calculated, in a supercell of 48 atoms whose images lie 11.0 Å apart. There, at one mean-value k-point, away from Γ, VASP relaxed six defect structures with PBEsol, and then, with r²SCAN+rVV10, the best at each charge that the defect held. A relaxation stops, often at its first step in the second functional, once it is predicted to gain under 4 meV more in the first or 8 meV in the second, and that gain is counted. One that runs out of steps may have up to 50 meV left. The size correction (after Kumagai and Oba) uses a static permittivity of 10.0 to 10.5 by axis.", "Only the nearest neighbours are listed, so longer bonds may be left out.", "The remaining notes are on the crystal's structure and ground state.", "The gap in r²SCAN+rVV10 is typically 20 to 30% too narrow, by our tests."], "caution": "Some of these results are doubtful; see the notes after them.", "structure": {"cell": {"a": 4.104, "c": 20.663}, "sites": [["Cd", "3a", 0, 0, 0], ["Al", "3a", 0, 0, 0.4935], ["As", "3a", 0, 0, 0.1254], ["Se", "3a", 0, 0, 0.6105]], "relaxed_in": "r²SCAN+rVV10", "starting_structure": "a calculated one, made by putting other elements into a structure from the Materials Project or the Crystallography Open Database and relaxing it with the learned potential PET-OMat"}, "values": {"host_band_gap_eV": 2.01, "stable_charges": [0, -1], "further_charges_may_be_stable": true, "transition_levels": [{"charges": "0/-1", "above_valence_band_eV": 0.46, "below_conduction_band_eV": 1.55, "kind": "hole localised at the defect"}], "formation_energy_with_fermi_level_at_valence_band_top_eV": {"0": 1.07, "-1": 1.53}, "formation_energy_with_fermi_level_in_mid_gap_eV": 0.52, "growth_for_these_energies": {"favours_the_defect": "most", "chemical_potentials_from_elements_at_0_K_eV": {"Li": -1.58, "Cd": -0.34}, "in_equilibrium_with": ["the phases into which the crystal would decompose, in its place", "solid AlAs from the Materials Project", "solid CdAs₂ from the Materials Project", "solid Li₂Se from the Materials Project", "solid LiCd₂AlSe₄ from Alexandria"]}, "unpaired_electrons": {"0": 1, "-1": 0}, "capture_of_a_carrier": {"charge_before": 0, "captures": "electron", "zero_phonon_line_eV": 1.55, "relaxation_energy_eV": 0.55, "mean_phonon_energy_meV": 29, "huang_rhys_factor": 19.1, "classical_barrier_to_nonradiative_capture_eV": 0.44, "emission_peak_if_radiative_eV": 0.99, "emission_width_at_300_K_eV": 0.42}}, "ground_state": {"method": "r²SCAN+rVV10", "program": "our DFT code", "energy_above_hull_meV_per_atom": 11, "magnetic_order": "none"}, "notes_on_the_results": {"notes": ["Aligned by the mean electrostatic potential, HSE06's valence-band top lies 0.24 eV below r²SCAN+rVV10's, and its conduction-band bottom 0.14 eV above r²SCAN+rVV10's, whose gap is 1.62 eV with the supercell's settings. Unless it is said below, a deep level stays put while those edges move, so its depth changes by that edge's shift.", "At the level (0/−1) the hole is localised on a single As (one with 3 Al and 1 Li neighbours). Its energy is taken from the orbital that it empties, in the distorted cell with that orbital filled, since r²SCAN would spread it out, and moves with the valence-band top from r²SCAN to HSE06. It isn't known whether the defect can turn positive, since no starting structure put a second hole into the first one's distortion.", "At a charge of −1, it has 3 Se at 2.48 Å and 1 As at 2.53 Å, where Cd had 1 As at 2.59 Å and 3 Se at 2.64 Å. At a charge of 0 the defect has the localised hole. 58% of its orbital is on one As, with 19% in all on three Se nearby. The As's 3 bonds to Al, of 2.45 Å, lengthen by 0.05 Å, and its bond to Li, of 2.53 Å, lengthens by 0.44 Å. The As moves 0.35 Å relative to those neighbours.", "These energies put the crystal 11 meV per atom above its competing phases of other formulas, which is within the functional's error, so it is taken as level with them, which narrows the chemical potentials' range or fixes them.", "At a charge of 0 the defect can capture an electron from the conduction-band bottom, which frees 1.55 eV. The atoms then move, by 3.5 amu^½ Å in mass-weighted distance, and give 0.55 eV to phonons, so the emission peaks at 0.99 eV. Of that relaxation, 0.09 eV is the correction for the cell's size, mostly for the ions' polarisation beyond it. The motion and its forces are only those within the cell. By the forces that set off that motion, the phonons' mean energy is 29 meV, and so the Huang–Rhys factor is 19. That makes the band 0.30 eV wide at half its height in the cold, and 0.42 eV at 300 K. The two states' parabolas cross 0.44 eV up, which is the classical barrier to capture without light. Any error in HSE06's gap passes into these energies. Stiff modes rule the phonons' mean energy, so the Huang–Rhys factor is a lower bound. In our tests in GaN, this method's emission peaks were 0.15 to 0.9 eV too low.", "With the Fermi level less than 0.48 eV below the conduction-band bottom its energy is below zero, so it would form until it had pushed the Fermi level back."]}, "run_times": {"this_property": ["Our DFT code, r²SCAN single point, 2 runs (4 atoms): 6 s (108 k-points) and 7 s (400 k-points) on 4 vCPUs (Intel Xeon 6975P-C).", "Our DFT code, r²SCAN single point with band energies, 3 runs (4 atoms): from 4 s (108 k-points, bands at 3 k-points) to 10 s (108 k-points, bands at 68 k-points) on 4 vCPUs, summing to 21 s.", "Our DFT code, HSE06 single point (4 atoms, 108 k-points): 13 s on 16 vCPUs (AMD EPYC).", "Our DFT code, r²SCAN DFPT Γ-point phonons, permittivity and Born charges with their ground state (4 atoms, 196 k-points, 9×9×9 k-mesh for the density and further k-points of its own for the field's response): 78 s on 4 vCPUs (AMD EPYC).", "pydefect, finite-size charge corrections, 8 runs: 2 to 3 s each on 4 vCPUs (AMD EPYC), summing to 18 s.", "Its runs, timed or not, include those on the perfect crystal, and any on an element, but not those behind its hull of competing phases."]}}